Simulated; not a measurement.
{"formula": "Sc4TiRu5", "space_group": "P4/mmm", "property": "relaxed structure and formation energy", "method": {"name": "r²SCAN", "program": "dft", "known_error": "On alloys and other crystals with few anions or none in our tests, it missed measured formation enthalpies by 0.05 eV per atom and volumes by 1.5% on average. Its competing phases and elements may have used any of our builds. Put on one zero, their energies agreed within 0.13 meV per atom in nine of ten, but about one magnetic run in fifty ended in another state."}, "notes": ["A learned potential took the relaxation's first steps, and DFT finished it. No distortion of lower symmetry was looked for, except any that an order of spins or orbitals brings, so the crystal may be unstable against one.", "The hull is built from a list of measured and predicted phases of these elements, in the same method. Most of those were relaxed by a learned potential and then loosely by DFT, which in a few left the potential's cell as it was.", "In our tests the cohesive energies of 22 transition metals missed by 0.4 eV per atom on average, and a compound carries its elements' errors in proportion.", "The states at the Fermi level are averaged over about 0.1 eV.", "A label such as Sc1 counts that element's sites, in the structure's order.", "The formation energy is relative to hcp Sc (ferromagnetic in r²SCAN, unlike the real metal; the moments lower that metal by about 40 meV per Sc atom), ω-Ti (lower in r²SCAN than its usual form) and hcp Ru.", "Our list of phases has no other structure of this formula, so none was compared."], "values": {"formation_energy_eV_per_atom": -0.621, "energy_above_hull_meV_per_atom": 5, "cohesive_energy_eV_per_atom": 5.85, "band_gap_eV": 0.0, "states_at_fermi_level_per_eV_per_atom": 0.63, "unenhanced_sommerfeld_coefficient_mJ_per_K2_per_mol_of_atoms": 1.48, "density_g_per_cm3": 7.67, "volume_Å3_per_atom": 15.86, "magnetic_order": "none", "dimensions_of_bonding": 3, "is_polar": false, "nearest_neighbours_Å": {"Ti–Ru": 2.67, "Sc–Ru": 2.74}, "neighbours": {"Sc1": "8 Ru (4 at 2.74 and 4 at 2.79 Å), 1 Ti at 3.14 Å and 5 Sc (4 at 3.16 and 1 at 3.20 Å)", "Sc2": "8 Ru (4 at 2.75 and 4 at 2.76 Å) and 6 Sc (4 at 3.16, 1 at 3.20 and 1 at 3.21 Å)", "Ti": "8 Ru at 2.67 Å, 2 Sc at 3.14 Å and 4 Ti at 3.16 Å", "Ru1": "8 Sc at 2.75 Å and 6 Ru (4 at 3.16 and 2 at 3.23 Å)", "Ru2": "4 Ti at 2.67 Å, 4 Sc at 2.79 Å and 5 Ru (1 at 2.93 and 4 at 3.16 Å)", "Ru3": "8 Sc (4 at 2.74 and 4 at 2.76 Å) and 6 Ru (4 at 3.16, 1 at 3.23 and 1 at 3.26 Å)"}, "lowest_mixture_of_other_formulas": [{"formula": "ScRu", "space_group": "Pm-3m", "share_of_atoms": 0.6, "formation_energy_eV_per_atom": -0.559, "structure_is_from": "the Materials Project"}, {"formula": "ScTiRu2", "space_group": "P4/mmm", "share_of_atoms": 0.4, "formation_energy_eV_per_atom": -0.725, "structure_is_from": "OQMD"}], "energy_above_that_mixture_meV_per_atom": 5}, "structure": {"cell": {"a": 3.159, "c": 15.903}, "sites": [["Sc", "2g", 0, 0, 0.1976], ["Sc", "2g", 0, 0, 0.3991], ["Ti", "1a", 0, 0, 0], ["Ru", "1d", 0.5, 0.5, 0.5], ["Ru", "2h", 0.5, 0.5, 0.0921], ["Ru", "2h", 0.5, 0.5, 0.2971]], "relaxed_in": "r²SCAN", "before_relaxation": {"source": "a calculated one from the Alexandria database", "space_group": "P4/mmm", "cell": {"a": 3.176, "c": 15.985}, "sites": [["Sc", "2g", 0, 0, 0.198], ["Sc", "2g", 0, 0, 0.3989], ["Ti", "1a", 0, 0, 0], ["Ru", "1d", 0.5, 0.5, 0.5], ["Ru", "2h", 0.5, 0.5, 0.092], ["Ru", "2h", 0.5, 0.5, 0.297]]}}, "notes_on_the_results": {"notes": ["The relaxed crystal is itself among the listed phases, one from Alexandria.", "No lower state came from starting with parallel or opposed spins."]}, "run_times": {"relaxation_and_ground_state": ["The learned potential PET-MAD, first guess at the structure, which DFT may not use (10 atoms): 19 s on 4 vCPUs (AMD EPYC).", "r²SCAN single point, 7 runs (10 atoms): from 8 s (256 k-points, light settings) to 23 s (256 k-points, spin-polarised, light settings) on 4 vCPUs (AMD EPYC), summing to 2.0 min.", "r²SCAN single point, 4 runs (20 atoms, 128 k-points, spin-polarised, light settings): 11 to 19 s each on 16 vCPUs (AMD EPYC), summing to 57 s.", "r²SCAN relaxation (10 atoms, 288 k-points, 5 steps): 11 s on 16 vCPUs (AMD EPYC).", "r²SCAN single point with band energies (10 atoms, 324 k-points, bands at 162 k-points): 10 s on 16 vCPUs (AMD EPYC).", "Together these used 30 vCPU-minutes."]}}